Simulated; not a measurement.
{"material": "amorphous SiO₂ on 4H-SiC", "family": "amorphous insulators on GaN and silicon carbide", "design": {"channel": "4H-SiC", "host": "Si", "guest": null, "share": 0.5, "nitrogen": 0}, "what": "one periodic stack of amorphous SiO₂ and 4H-SiC(0001), with two interfaces", "formula": "C120H24O84Si156", "method": "Quenched from the melt with the learned potential PET-MAD, and partly relaxed in r²SCAN with the channel's inner planes held. The barriers use this stack's line-up, HSE06 edges for the channel, and dielectric-dependent PBE0 edges for the vibrating glass. The channel is two mirrored halves, whose backs are capped with hydrogen and face each other across a gap.", "check_against_measurements": {"summary": "Barriers for holes were compared with 18 photoemission values from three groups, mostly of simple oxides on GaN. A change of insulator within one group's values was 0.63 eV off, against 1.03 eV for predicting no change, but among the metal oxides alone it was hardly better than predicting no change. Barriers for electrons failed the same check (1.6 eV off, no better than no change), and oxynitrides, the interface's own dipole and the other properties are unchecked.", "properties": {"barrier for holes": {"bar": "missed, with an error in a change of 0.63 eV, where 0.5 was allowed and predicting no change gives 1.03", "least_change_taken_as_resolved": "0.65 eV"}}, "failed": {"barrier for electrons": "an error in a change of 1.63 eV, against a bar of 0.50 and 1.60 for predicting no change"}}, "caveats": ["The hybrid's gaps of these glasses can miss those of real films by about 2 eV either way. Silica's is 9.9 eV against a measured 8.9 (Afanas'ev and Stesmans, 2000), and MgO's barriers on GaN are 2.3 eV for holes and 0.1 for electrons, against a measured 1.2 and 2.8 (Supardan and colleagues, 2019)."], "caution": "Some of these results are doubtful; see the notes after them.", "against_photoemission": "In this design's mean, the insulator's conduction edge over the channel's valence edge is 0.31 eV above one group's measured value, and the barrier for holes is 0.62 eV above one group's measured value.", "quench_ps": 13.8, "barriers_ev": {"electrons": 3.07, "holes": 3.623}, "r2scan_gap_at_one_k_point_ev": 2.932, "largest_force_left_ev_angstrom": 0.089, "structure_from_learned_potential": {"lattice_angstrom": [[9.228, 5.328, 0.0], [-9.228, 5.328, 0.0], [0.0, 0.0, 46.558]], "sites_fractional": [["Si", 0.0034, 0.5047, 0.5867], ["Si", 0.1673, 0.8341, 0.5854], ["Si", 0.0048, 0.005, 0.5881], ["Si", 0.1685, 0.3361, 0.5908], ["Si", 0.3333, 0.6688, 0.5879], ["Si", 0.3418, 0.1644, 0.5902], ["Si", 0.5053, 0.5025, 0.5897], ["Si", 0.676, 0.8382, 0.5904], ["Si", 0.4975, 0.9961, 0.587], ["Si", 0.6708, 0.3382, 0.5867], ["Si", 0.8385, 0.6752, 0.5898], ["Si", 0.8312, 0.1729, 0.5902], ["C", 0.1692, 0.6682, 0.5726], ["C", 0.3344, 0.0005, 0.5737], ["C", 0.1743, 0.1711, 0.5773], ["C", 0.3358, 0.5011, 0.5766], ["C", 0.5056, 0.8327, 0.576], ["C", 0.5015, 0.3349, 0.5755], ["C", 0.6701, 0.6699, 0.5759], ["C", 0.8367, 0.0073, 0.576], ["C", 0.6655, 0.1671, 0.5747], ["C", 0.8371, 0.5073, 0.575], ["C", 0.0013, 0.8373, 0.5742], ["C", 0.0014, 0.3346, 0.576], ["Si", 0.167, 0.6666, 0.5333], ["Si", 0.3335, 0.0006, 0.5338], ["Si", 0.1684, 0.1677, 0.5354], ["Si", 0.3335, 0.4998, 0.5352], ["Si", 0.5014, 0.8329, 0.5348], ["Si", 0.4997, 0.3334, 0.5347], ["Si", 0.6672, 0.6673, 0.535], ["Si", 0.8334, 0.0015, 0.535], ["Si", 0.6666, 0.1665, 0.5344], ["Si", 0.8341, 0.5021, 0.5344], ["Si", 0.9995, 0.8336, 0.5341], ["Si", 0.0002, 0.333, 0.5349], ["C", 0.1667, 0.5, 0.5211], ["C", 0.3333, 0.8333, 0.5211], ["C", 0.1667, 1.0, 0.5211], ["C", 0.3333, 0.3333, 0.5211], ["C", 0.5, 0.6667, 0.5211], ["C", 0.5, 0.1667, 0.5211], ["C", 0.6667, 0.5, 0.5211], ["C", 0.8333, 0.8333, 0.5211], ["C", 0.6667, 1.0, 0.5211], ["C", 0.8333, 0.3333, 0.5211], ["C", 0.0, 0.6667, 0.5211], ["C", 0.0, 0.1667, 0.5211], ["Si", 0.1667, 0.5, 0.4804], ["Si", 0.3333, 0.8333, 0.4804], ["Si", 0.1667, 1.0, 0.4804], ["Si", 0.3333, 0.3333, 0.4804], ["Si", 0.5, 0.6667, 0.4804], ["Si", 0.5, 0.1667, 0.4804], ["Si", 0.6667, 0.5, 0.4804], ["Si", 0.8333, 0.8333, 0.4804], ["Si", 0.6667, 1.0, 0.4804], ["Si", 0.8333, 0.3333, 0.4804], ["Si", 0.0, 0.6667, 0.4804], ["Si", 0.0, 0.1667, 0.4804], ["C", 0.1667, 0.6667, 0.4669], ["C", 0.3333, 0.0, 0.4669], ["C", 0.1667, 0.1667, 0.4669], ["C", 0.3333, 0.5, 0.4669], ["C", 0.5, 0.8333, 0.4669], ["C", 0.5, 0.3333, 0.4669], ["C", 0.6667, 0.6667, 0.4669], ["C", 0.8333, 0.0, 0.4669], ["C", 0.6667, 0.1667, 0.4669], ["C", 0.8333, 0.5, 0.4669], ["C", 0.0, 0.8333, 0.4669], ["C", 0.0, 0.3333, 0.4669], ["Si", 0.1667, 0.6667, 0.4264], ["Si", 0.3333, 0.0, 0.4264], ["Si", 0.1667, 0.1667, 0.4264], ["Si", 0.3333, 0.5, 0.4264], ["Si", 0.5, 0.8333, 0.4264], ["Si", 0.5, 0.3333, 0.4264], ["Si", 0.6667, 0.6667, 0.4264], ["Si", 0.8333, 0.0, 0.4264], ["Si", 0.6667, 0.1667, 0.4264], ["Si", 0.8333, 0.5, 0.4264], ["Si", 0.0, 0.8333, 0.4264], ["Si", 0.0, 0.3333, 0.4264], ["C", 1.0, 0.5, 0.413], ["C", 0.1667, 0.8333, 0.413], ["C", 0.0, 0.0, 0.413], ["C", 0.1667, 0.3333, 0.413], ["C", 0.3333, 0.6667, 0.413], ["C", 0.3333, 0.1667, 0.413], ["C", 0.5, 0.5, 0.413], ["C", 0.6667, 0.8333, 0.413], ["C", 0.5, 1.0, 0.413], ["C", 0.6667, 0.3333, 0.413], ["C", 0.8333, 0.6667, 0.413], ["C", 0.8333, 0.1667, 0.413], ["Si", 1.0, 0.5, 0.3723], ["Si", 0.1667, 0.8333, 0.3723], ["Si", 0.0, 0.0, 0.3723], ["Si", 0.1667, 0.3333, 0.3723], ["Si", 0.3333, 0.6667, 0.3723], ["Si", 0.3333, 0.1667, 0.3723], ["Si", 0.5, 0.5, 0.3723], ["Si", 0.6667, 0.8333, 0.3723], ["Si", 0.5, 1.0, 0.3723], ["Si", 0.6667, 0.3333, 0.3723], ["Si", 0.8333, 0.6667, 0.3723], ["Si", 0.8333, 0.1667, 0.3723], ["C", 0.1667, 0.6667, 0.3587], ["C", 0.3333, 0.0, 0.3587], ["C", 0.1667, 0.1667, 0.3587], ["C", 0.3333, 0.5, 0.3587], ["C", 0.5, 0.8333, 0.3587], ["C", 0.5, 0.3333, 0.3587], ["C", 0.6667, 0.6667, 0.3587], ["C", 0.8333, 0.0, 0.3587], ["C", 0.6667, 0.1667, 0.3587], ["C", 0.8333, 0.5, 0.3587], ["C", 0.0, 0.8333, 0.3587], ["C", 0.0, 0.3333, 0.3587], ["H", 0.1667, 0.6667, 0.3358], ["H", 0.3333, 0.0, 0.3358], ["H", 0.1667, 0.1667, 0.3358], ["H", 0.3333, 0.5, 0.3358], ["H", 0.5, 0.8333, 0.3358], ["H", 0.5, 0.3333, 0.3358], ["H", 0.6667, 0.6667, 0.3358], ["H", 0.8333, 0.0, 0.3358], ["H", 0.6667, 0.1667, 0.3358], ["H", 0.8333, 0.5, 0.3358], ["H", 0.0, 0.8333, 0.3358], ["H", 0.0, 0.3333, 0.3358], ["Si", 0.9965, 0.5049, 0.0013], ["Si", 0.1642, 0.8347, 0.0014], ["Si", 0.9995, 0.0066, 0.9985], ["Si", 0.1707, 0.3432, 0.9995], ["Si", 0.3266, 0.6675, 0.0017], ["Si", 0.3236, 0.1639, 0.9968], ["Si", 0.506, 0.504, 0.9992], ["Si", 0.6578, 0.8276, 0.9986], ["Si", 0.4981, 0.0, 0.0019], ["Si", 0.6625, 0.3286, 0.0], ["Si", 0.8341, 0.6704, 0.0006], ["Si", 0.8296, 0.1671, 0.0007], ["C", 0.1628, 0.6686, 0.0154], ["C", 0.3307, 0.0027, 0.0127], ["C", 0.1649, 0.1718, 0.0125], ["C", 0.3378, 0.5045, 0.0135], ["C", 0.4963, 0.8324, 0.0138], ["C", 0.4945, 0.3306, 0.0112], ["C", 0.668, 0.669, 0.0136], ["C", 0.8285, 0.9976, 0.0117], ["C", 0.665, 0.1666, 0.0154], ["C", 0.8273, 0.4994, 0.0137], ["C", 0.9992, 0.8391, 0.0137], ["C", 0.9994, 0.3364, 0.0125], ["Si", 0.166, 0.6671, 0.055], ["Si", 0.3328, 0.0011, 0.0538], ["Si", 0.1668, 0.1677, 0.0535], ["Si", 0.3345, 0.5005, 0.0541], ["Si", 0.4998, 0.8331, 0.0543], ["Si", 0.4983, 0.3323, 0.0532], ["Si", 0.667, 0.6672, 0.0541], ["Si", 0.8323, 0.9989, 0.0534], ["Si", 0.6666, 0.1669, 0.0548], ["Si", 0.832, 0.4996, 0.0542], ["Si", 0.9997, 0.8347, 0.0541], ["Si", 0.0, 0.3338, 0.0538], ["C", 0.1667, 0.5, 0.0675], ["C", 0.3333, 0.8333, 0.0675], ["C", 0.1667, 1.0, 0.0675], ["C", 0.3333, 0.3333, 0.0675], ["C", 0.5, 0.6667, 0.0675], ["C", 0.5, 0.1667, 0.0675], ["C", 0.6667, 0.5, 0.0675], ["C", 0.8333, 0.8333, 0.0675], ["C", 0.6667, 1.0, 0.0675], ["C", 0.8333, 0.3333, 0.0675], ["C", 0.0, 0.6667, 0.0675], ["C", 0.0, 0.1667, 0.0675], ["Si", 0.1667, 0.5, 0.1082], ["Si", 0.3333, 0.8333, 0.1082], ["Si", 0.1667, 1.0, 0.1082], ["Si", 0.3333, 0.3333, 0.1082], ["Si", 0.5, 0.6667, 0.1082], ["Si", 0.5, 0.1667, 0.1082], ["Si", 0.6667, 0.5, 0.1082], ["Si", 0.8333, 0.8333, 0.1082], ["Si", 0.6667, 1.0, 0.1082], ["Si", 0.8333, 0.3333, 0.1082], ["Si", 0.0, 0.6667, 0.1082], ["Si", 0.0, 0.1667, 0.1082], ["C", 0.1667, 0.6667, 0.1217], ["C", 0.3333, 0.0, 0.1217], ["C", 0.1667, 0.1667, 0.1217], ["C", 0.3333, 0.5, 0.1217], ["C", 0.5, 0.8333, 0.1217], ["C", 0.5, 0.3333, 0.1217], ["C", 0.6667, 0.6667, 0.1217], ["C", 0.8333, 0.0, 0.1217], ["C", 0.6667, 0.1667, 0.1217], ["C", 0.8333, 0.5, 0.1217], ["C", 0.0, 0.8333, 0.1217], ["C", 0.0, 0.3333, 0.1217], ["Si", 0.1667, 0.6667, 0.1623], ["Si", 0.3333, 0.0, 0.1623], ["Si", 0.1667, 0.1667, 0.1623], ["Si", 0.3333, 0.5, 0.1623], ["Si", 0.5, 0.8333, 0.1623], ["Si", 0.5, 0.3333, 0.1623], ["Si", 0.6667, 0.6667, 0.1623], ["Si", 0.8333, 0.0, 0.1623], ["Si", 0.6667, 0.1667, 0.1623], ["Si", 0.8333, 0.5, 0.1623], ["Si", 0.0, 0.8333, 0.1623], ["Si", 0.0, 0.3333, 0.1623], ["C", 1.0, 0.5, 0.1756], ["C", 0.1667, 0.8333, 0.1756], ["C", 0.0, 0.0, 0.1756], ["C", 0.1667, 0.3333, 0.1756], ["C", 0.3333, 0.6667, 0.1756], ["C", 0.3333, 0.1667, 0.1756], ["C", 0.5, 0.5, 0.1756], ["C", 0.6667, 0.8333, 0.1756], ["C", 0.5, 1.0, 0.1756], ["C", 0.6667, 0.3333, 0.1756], ["C", 0.8333, 0.6667, 0.1756], ["C", 0.8333, 0.1667, 0.1756], ["Si", 1.0, 0.5, 0.2163], ["Si", 0.1667, 0.8333, 0.2163], ["Si", 0.0, 0.0, 0.2163], ["Si", 0.1667, 0.3333, 0.2163], ["Si", 0.3333, 0.6667, 0.2163], ["Si", 0.3333, 0.1667, 0.2163], ["Si", 0.5, 0.5, 0.2163], ["Si", 0.6667, 0.8333, 0.2163], ["Si", 0.5, 1.0, 0.2163], ["Si", 0.6667, 0.3333, 0.2163], ["Si", 0.8333, 0.6667, 0.2163], ["Si", 0.8333, 0.1667, 0.2163], ["C", 0.1667, 0.6667, 0.2299], ["C", 0.3333, 0.0, 0.2299], ["C", 0.1667, 0.1667, 0.2299], ["C", 0.3333, 0.5, 0.2299], ["C", 0.5, 0.8333, 0.2299], ["C", 0.5, 0.3333, 0.2299], ["C", 0.6667, 0.6667, 0.2299], ["C", 0.8333, 0.0, 0.2299], ["C", 0.6667, 0.1667, 0.2299], ["C", 0.8333, 0.5, 0.2299], ["C", 0.0, 0.8333, 0.2299], ["C", 0.0, 0.3333, 0.2299], ["H", 0.1667, 0.6667, 0.2528], ["H", 0.3333, 0.0, 0.2528], ["H", 0.1667, 0.1667, 0.2528], ["H", 0.3333, 0.5, 0.2528], ["H", 0.5, 0.8333, 0.2528], ["H", 0.5, 0.3333, 0.2528], ["H", 0.6667, 0.6667, 0.2528], ["H", 0.8333, 0.0, 0.2528], ["H", 0.6667, 0.1667, 0.2528], ["H", 0.8333, 0.5, 0.2528], ["H", 0.0, 0.8333, 0.2528], ["H", 0.0, 0.3333, 0.2528], ["Si", 0.9349, 0.0679, 0.8057], ["Si", 0.3901, 0.6237, 0.6911], ["Si", 0.9595, 0.3337, 0.7951], ["O", 0.291, 0.1441, 0.9614], ["O", 0.0132, 0.0295, 0.9632], ["Si", 0.4319, 0.0634, 0.6446], ["O", 0.3748, 0.073, 0.8536], ["O", 0.6462, 0.1226, 0.9203], ["Si", 0.2752, 0.1166, 0.73], ["O", 0.0968, 0.9525, 0.9175], ["O", 0.9238, 0.3223, 0.7221], ["O", 0.1509, 0.0553, 0.7052], ["O", 0.4012, 0.8992, 0.7754], ["O", 0.3736, 0.2906, 0.7266], ["O", 0.8914, 0.6239, 0.6906], ["O", 0.8573, 0.6779, 0.9652], ["O", 0.3619, 0.429, 0.7717], ["O", 0.7112, 0.8488, 0.6256], ["O", 0.6287, 0.7971, 0.9637], ["O", 0.3919, 0.7761, 0.6952], ["O", 0.5397, 0.3366, 0.8361], ["Si", 0.6957, 0.7462, 0.8801], ["O", 0.1862, 0.9448, 0.8109], ["O", 0.1641, 0.8076, 0.7136], ["O", 0.8159, 0.1927, 0.6254], ["O", 0.4022, 0.5801, 0.9275], ["O", 0.3655, 0.1465, 0.6251], ["O", 0.9142, 0.0636, 0.717], ["O", 0.6665, 0.707, 0.9143], ["O", 0.8724, 0.822, 0.8779], ["O", 0.1182, 0.3277, 0.8672], ["Si", 0.0087, 0.2395, 0.7131], ["Si", 0.1592, 0.6718, 0.6336], ["O", 0.8971, 0.8917, 0.6729], ["O", 0.8306, 0.3776, 0.669], ["O", 0.5137, 0.0099, 0.967], ["Si", 0.2663, 0.8158, 0.6875], ["Si", 0.1972, 0.3565, 0.6602], ["O", 0.3643, 0.3414, 0.8754], ["Si", 0.2515, 0.5219, 0.9448], ["O", 0.2006, 0.0708, 0.7619], ["Si", 0.5433, 0.1975, 0.851], ["O", 0.3278, 0.9669, 0.6703], ["O", 0.1616, 0.3372, 0.626], ["Si", 0.3215, 0.4003, 0.7384], ["O", 0.6246, 0.2771, 0.8807], ["Si", 0.8707, 0.4168, 0.7408], ["O", 0.1461, 0.8213, 0.9663], ["O", 0.9342, 0.8242, 0.7258], ["O", 0.6463, 0.8636, 0.8691], ["Si", 0.7394, 0.2544, 0.8987], ["O", 0.9738, 0.5926, 0.7414], ["O", 0.164, 0.8164, 0.6202], ["Si", 0.3072, 0.4884, 0.7979], ["Si", 0.6564, 0.1503, 0.9541], ["Si", 0.6702, 0.9748, 0.8423], ["O", 0.5799, 0.8814, 0.8146], ["Si", 0.1931, 0.2444, 0.8826], ["O", 0.3429, 0.3451, 0.6652], ["Si", 0.455, 0.0602, 0.7644], ["O", 0.5364, 0.5223, 0.9643], ["O", 0.244, 0.5151, 0.6733], ["O", 0.0157, 0.5058, 0.8734], ["O", 0.8402, 0.0359, 0.8343], ["O", 0.8444, 0.3965, 0.9174], ["Si", 0.7633, 0.4568, 0.6888], ["Si", 0.415, 0.8165, 0.804], ["Si", 0.7371, 0.2658, 0.644], ["O", 0.1506, 0.6887, 0.667], ["O", 0.7304, 0.3912, 0.7215], ["Si", 0.9812, 0.3481, 0.861], ["O", 0.3788, 0.4659, 0.8266], ["O", 0.4758, 0.977, 0.6215], ["O", 0.3901, 0.5536, 0.7219], ["O", 0.1884, 0.3743, 0.9646], ["O", 0.1145, 0.1548, 0.8102], ["Si", 0.0459, 0.9204, 0.8835], ["O", 0.134, 0.4219, 0.7943], ["O", 0.9398, 0.9324, 0.7897], ["O", 0.6057, 0.5946, 0.8618], ["O", 0.8472, 0.2227, 0.8795], ["O", 0.5183, 0.5027, 0.6245], ["O", 0.6223, 0.4461, 0.6736], ["O", 0.8482, 0.7073, 0.6252], ["O", 0.0563, 0.2502, 0.6791], ["Si", 0.5063, 0.4804, 0.6591], ["O", 0.6226, 0.0999, 0.844], ["Si", 0.1195, 0.0237, 0.7925], ["O", 0.5237, 0.6295, 0.673], ["Si", 0.0059, 0.5203, 0.9077], ["O", 0.5864, 0.1587, 0.6605], ["O", 0.3915, 0.0576, 0.7325], ["Si", 0.1475, 0.0894, 0.9398], ["O", 0.1763, 0.222, 0.9178], ["O", 0.8981, 0.1665, 0.7851], ["O", 0.1093, 0.0811, 0.8697], ["O", 0.0186, 0.5256, 0.6217], ["O", 0.8072, 0.1634, 0.9658], ["Si", 0.2499, 0.9206, 0.8408], ["Si", 0.9715, 0.9589, 0.7044], ["O", 0.3646, 0.6575, 0.7931], ["Si", 0.5631, 0.6549, 0.9421], ["O", 0.3049, 0.6694, 0.6226], ["Si", 0.9896, 0.7109, 0.7181], ["O", 0.998, 0.5352, 0.9668], ["O", 0.9973, 0.9941, 0.6231], ["O", 0.8722, 0.3845, 0.7745], ["O", 0.9253, 0.3415, 0.8287], ["O", 0.3009, 0.6572, 0.9672], ["O", 0.0172, 0.6699, 0.9189], ["O", 0.1256, 0.8481, 0.8653], ["O", 0.1338, 0.5003, 0.9212], ["O", 0.6558, 0.2968, 0.9653], ["Si", 0.8602, 0.8572, 0.639], ["O", 0.1478, 0.3115, 0.734], ["Si", 0.4765, 0.4372, 0.8497], ["Si", 0.0031, 0.681, 0.9531], ["O", 0.3174, 0.8208, 0.8306], ["O", 0.6861, 0.347, 0.6212], ["O", 0.5534, 0.1934, 0.782]]}, "structure_after_r2scan": {"lattice_angstrom": [[9.228, 5.328, 0.0], [-9.228, 5.328, 0.0], [0.0, 0.0, 46.558]], "sites_fractional": [["Si", 0.0025, 0.5023, 0.5867], ["Si", 0.1669, 0.8322, 0.5857], ["Si", 0.0042, 0.0029, 0.5883], ["Si", 0.1682, 0.3341, 0.5907], ["Si", 0.333, 0.6667, 0.5879], ["Si", 0.3412, 0.162, 0.5902], ["Si", 0.5051, 0.5001, 0.5896], ["Si", 0.6752, 0.8359, 0.5904], ["Si", 0.4976, 0.9946, 0.5869], ["Si", 0.6706, 0.3362, 0.5868], ["Si", 0.8378, 0.6728, 0.5895], ["Si", 0.8304, 0.1701, 0.5899], ["C", 0.1687, 0.6664, 0.5727], ["C", 0.3339, 0.9983, 0.5737], ["C", 0.1737, 0.1692, 0.5774], ["C", 0.3358, 0.4994, 0.5767], ["C", 0.5051, 0.831, 0.576], ["C", 0.5013, 0.3329, 0.5756], ["C", 0.6692, 0.6677, 0.5759], ["C", 0.8363, 0.0052, 0.5761], ["C", 0.6652, 0.1654, 0.5746], ["C", 0.8365, 0.5051, 0.575], ["C", 0.0016, 0.8359, 0.5743], ["C", 0.001, 0.3326, 0.5761], ["Si", 0.167, 0.6665, 0.5334], ["Si", 0.3333, 0.0002, 0.5339], ["Si", 0.1684, 0.1673, 0.5354], ["Si", 0.3336, 0.4996, 0.5352], ["Si", 0.5014, 0.8325, 0.5348], ["Si", 0.4996, 0.3329, 0.5348], ["Si", 0.6671, 0.6669, 0.535], ["Si", 0.8334, 0.0012, 0.5351], ["Si", 0.6664, 0.1661, 0.5344], ["Si", 0.834, 0.5019, 0.5344], ["Si", 0.9997, 0.8334, 0.5342], ["Si", 0.0001, 0.3326, 0.535], ["C", 0.1667, 0.5, 0.5211], ["C", 0.3333, 0.8333, 0.5211], ["C", 0.1667, 1.0, 0.5211], ["C", 0.3333, 0.3333, 0.5211], ["C", 0.5, 0.6667, 0.5211], ["C", 0.5, 0.1667, 0.5211], ["C", 0.6667, 0.5, 0.5211], ["C", 0.8333, 0.8333, 0.5211], ["C", 0.6667, 1.0, 0.5211], ["C", 0.8333, 0.3333, 0.5211], ["C", 0.0, 0.6667, 0.5211], ["C", 0.0, 0.1667, 0.5211], ["Si", 0.1667, 0.5, 0.4804], ["Si", 0.3333, 0.8333, 0.4804], ["Si", 0.1667, 1.0, 0.4804], ["Si", 0.3333, 0.3333, 0.4804], ["Si", 0.5, 0.6667, 0.4804], ["Si", 0.5, 0.1667, 0.4804], ["Si", 0.6667, 0.5, 0.4804], ["Si", 0.8333, 0.8333, 0.4804], ["Si", 0.6667, 1.0, 0.4804], ["Si", 0.8333, 0.3333, 0.4804], ["Si", 0.0, 0.6667, 0.4804], ["Si", 0.0, 0.1667, 0.4804], ["C", 0.1667, 0.6667, 0.4669], ["C", 0.3333, 0.0, 0.4669], ["C", 0.1667, 0.1667, 0.4669], ["C", 0.3333, 0.5, 0.4669], ["C", 0.5, 0.8333, 0.4669], ["C", 0.5, 0.3333, 0.4669], ["C", 0.6667, 0.6667, 0.4669], ["C", 0.8333, 0.0, 0.4669], ["C", 0.6667, 0.1667, 0.4669], ["C", 0.8333, 0.5, 0.4669], ["C", 0.0, 0.8333, 0.4669], ["C", 0.0, 0.3333, 0.4669], ["Si", 0.1667, 0.6667, 0.4264], ["Si", 0.3333, 0.0, 0.4264], ["Si", 0.1667, 0.1667, 0.4264], ["Si", 0.3333, 0.5, 0.4264], ["Si", 0.5, 0.8333, 0.4264], ["Si", 0.5, 0.3333, 0.4264], ["Si", 0.6667, 0.6667, 0.4264], ["Si", 0.8333, 0.0, 0.4264], ["Si", 0.6667, 0.1667, 0.4264], ["Si", 0.8333, 0.5, 0.4264], ["Si", 0.0, 0.8333, 0.4264], ["Si", 0.0, 0.3333, 0.4264], ["C", 1.0, 0.5, 0.413], ["C", 0.1667, 0.8333, 0.413], ["C", 0.0, 0.0, 0.413], ["C", 0.1667, 0.3333, 0.413], ["C", 0.3333, 0.6667, 0.413], ["C", 0.3333, 0.1667, 0.413], ["C", 0.5, 0.5, 0.413], ["C", 0.6667, 0.8333, 0.413], ["C", 0.5, 1.0, 0.413], ["C", 0.6667, 0.3333, 0.413], ["C", 0.8333, 0.6667, 0.413], ["C", 0.8333, 0.1667, 0.413], ["Si", 1.0, 0.5, 0.3723], ["Si", 0.1667, 0.8333, 0.3723], ["Si", 0.0, 0.0, 0.3723], ["Si", 0.1667, 0.3333, 0.3723], ["Si", 0.3333, 0.6667, 0.3723], ["Si", 0.3333, 0.1667, 0.3723], ["Si", 0.5, 0.5, 0.3723], ["Si", 0.6667, 0.8333, 0.3723], ["Si", 0.5, 1.0, 0.3723], ["Si", 0.6667, 0.3333, 0.3723], ["Si", 0.8333, 0.6667, 0.3723], ["Si", 0.8333, 0.1667, 0.3723], ["C", 0.1667, 0.6667, 0.3587], ["C", 0.3333, 0.0, 0.3587], ["C", 0.1667, 0.1667, 0.3587], ["C", 0.3333, 0.5, 0.3587], ["C", 0.5, 0.8333, 0.3587], ["C", 0.5, 0.3333, 0.3587], ["C", 0.6667, 0.6667, 0.3587], ["C", 0.8333, 0.0, 0.3587], ["C", 0.6667, 0.1667, 0.3587], ["C", 0.8333, 0.5, 0.3587], ["C", 0.0, 0.8333, 0.3587], ["C", 0.0, 0.3333, 0.3587], ["H", 0.1667, 0.6667, 0.3358], ["H", 0.3333, 0.0, 0.3358], ["H", 0.1667, 0.1667, 0.3358], ["H", 0.3333, 0.5, 0.3358], ["H", 0.5, 0.8333, 0.3358], ["H", 0.5, 0.3333, 0.3358], ["H", 0.6667, 0.6667, 0.3358], ["H", 0.8333, 0.0, 0.3358], ["H", 0.6667, 0.1667, 0.3358], ["H", 0.8333, 0.5, 0.3358], ["H", 0.0, 0.8333, 0.3358], ["H", 0.0, 0.3333, 0.3358], ["Si", 0.9958, 0.5024, 0.0014], ["Si", 0.1633, 0.8319, 0.0013], ["Si", 0.9992, 0.0041, 0.9986], ["Si", 0.17, 0.3407, 0.9995], ["Si", 0.326, 0.665, 0.0017], ["Si", 0.3231, 0.1612, 0.997], ["Si", 0.505, 0.5013, 0.9994], ["Si", 0.6571, 0.8252, 0.9985], ["Si", 0.4973, 0.9978, 0.0018], ["Si", 0.6621, 0.3268, 0.0], ["Si", 0.8337, 0.6683, 0.0005], ["Si", 0.8293, 0.1649, 0.0007], ["C", 0.1625, 0.6664, 0.0153], ["C", 0.33, 0.0, 0.0127], ["C", 0.1646, 0.1699, 0.0125], ["C", 0.3371, 0.5023, 0.0136], ["C", 0.4958, 0.8305, 0.0136], ["C", 0.4942, 0.3284, 0.0112], ["C", 0.6675, 0.667, 0.0135], ["C", 0.8283, 0.9956, 0.0116], ["C", 0.6645, 0.1647, 0.0153], ["C", 0.8268, 0.4973, 0.0137], ["C", 0.9987, 0.8371, 0.0136], ["C", 0.9989, 0.3342, 0.0125], ["Si", 0.1659, 0.6668, 0.0549], ["Si", 0.3326, 0.0005, 0.0538], ["Si", 0.1667, 0.1675, 0.0534], ["Si", 0.3345, 0.5003, 0.054], ["Si", 0.4996, 0.8327, 0.0541], ["Si", 0.4982, 0.3319, 0.0531], ["Si", 0.6671, 0.667, 0.054], ["Si", 0.8321, 0.9984, 0.0533], ["Si", 0.6665, 0.1666, 0.0548], ["Si", 0.8316, 0.4992, 0.0541], ["Si", 0.9996, 0.8344, 0.054], ["Si", 0.9999, 0.3336, 0.0537], ["C", 0.1667, 0.5, 0.0675], ["C", 0.3333, 0.8333, 0.0675], ["C", 0.1667, 1.0, 0.0675], ["C", 0.3333, 0.3333, 0.0675], ["C", 0.5, 0.6667, 0.0675], ["C", 0.5, 0.1667, 0.0675], ["C", 0.6667, 0.5, 0.0675], ["C", 0.8333, 0.8333, 0.0675], ["C", 0.6667, 1.0, 0.0675], ["C", 0.8333, 0.3333, 0.0675], ["C", 0.0, 0.6667, 0.0675], ["C", 0.0, 0.1667, 0.0675], ["Si", 0.1667, 0.5, 0.1082], ["Si", 0.3333, 0.8333, 0.1082], ["Si", 0.1667, 1.0, 0.1082], ["Si", 0.3333, 0.3333, 0.1082], ["Si", 0.5, 0.6667, 0.1082], ["Si", 0.5, 0.1667, 0.1082], ["Si", 0.6667, 0.5, 0.1082], ["Si", 0.8333, 0.8333, 0.1082], ["Si", 0.6667, 1.0, 0.1082], ["Si", 0.8333, 0.3333, 0.1082], ["Si", 0.0, 0.6667, 0.1082], ["Si", 0.0, 0.1667, 0.1082], ["C", 0.1667, 0.6667, 0.1217], ["C", 0.3333, 0.0, 0.1217], ["C", 0.1667, 0.1667, 0.1217], ["C", 0.3333, 0.5, 0.1217], ["C", 0.5, 0.8333, 0.1217], ["C", 0.5, 0.3333, 0.1217], ["C", 0.6667, 0.6667, 0.1217], ["C", 0.8333, 0.0, 0.1217], ["C", 0.6667, 0.1667, 0.1217], ["C", 0.8333, 0.5, 0.1217], ["C", 0.0, 0.8333, 0.1217], ["C", 0.0, 0.3333, 0.1217], ["Si", 0.1667, 0.6667, 0.1623], ["Si", 0.3333, 0.0, 0.1623], ["Si", 0.1667, 0.1667, 0.1623], ["Si", 0.3333, 0.5, 0.1623], ["Si", 0.5, 0.8333, 0.1623], ["Si", 0.5, 0.3333, 0.1623], ["Si", 0.6667, 0.6667, 0.1623], ["Si", 0.8333, 0.0, 0.1623], ["Si", 0.6667, 0.1667, 0.1623], ["Si", 0.8333, 0.5, 0.1623], ["Si", 0.0, 0.8333, 0.1623], ["Si", 0.0, 0.3333, 0.1623], ["C", 1.0, 0.5, 0.1756], ["C", 0.1667, 0.8333, 0.1756], ["C", 0.0, 0.0, 0.1756], ["C", 0.1667, 0.3333, 0.1756], ["C", 0.3333, 0.6667, 0.1756], ["C", 0.3333, 0.1667, 0.1756], ["C", 0.5, 0.5, 0.1756], ["C", 0.6667, 0.8333, 0.1756], ["C", 0.5, 1.0, 0.1756], ["C", 0.6667, 0.3333, 0.1756], ["C", 0.8333, 0.6667, 0.1756], ["C", 0.8333, 0.1667, 0.1756], ["Si", 1.0, 0.5, 0.2163], ["Si", 0.1667, 0.8333, 0.2163], ["Si", 0.0, 0.0, 0.2163], ["Si", 0.1667, 0.3333, 0.2163], ["Si", 0.3333, 0.6667, 0.2163], ["Si", 0.3333, 0.1667, 0.2163], ["Si", 0.5, 0.5, 0.2163], ["Si", 0.6667, 0.8333, 0.2163], ["Si", 0.5, 1.0, 0.2163], ["Si", 0.6667, 0.3333, 0.2163], ["Si", 0.8333, 0.6667, 0.2163], ["Si", 0.8333, 0.1667, 0.2163], ["C", 0.1667, 0.6667, 0.2299], ["C", 0.3333, 0.0, 0.2299], ["C", 0.1667, 0.1667, 0.2299], ["C", 0.3333, 0.5, 0.2299], ["C", 0.5, 0.8333, 0.2299], ["C", 0.5, 0.3333, 0.2299], ["C", 0.6667, 0.6667, 0.2299], ["C", 0.8333, 0.0, 0.2299], ["C", 0.6667, 0.1667, 0.2299], ["C", 0.8333, 0.5, 0.2299], ["C", 0.0, 0.8333, 0.2299], ["C", 0.0, 0.3333, 0.2299], ["H", 0.1667, 0.6667, 0.2528], ["H", 0.3333, 0.0, 0.2528], ["H", 0.1667, 0.1667, 0.2528], ["H", 0.3333, 0.5, 0.2528], ["H", 0.5, 0.8333, 0.2528], ["H", 0.5, 0.3333, 0.2528], ["H", 0.6667, 0.6667, 0.2528], ["H", 0.8333, 0.0, 0.2528], ["H", 0.6667, 0.1667, 0.2528], ["H", 0.8333, 0.5, 0.2528], ["H", 0.0, 0.8333, 0.2528], ["H", 0.0, 0.3333, 0.2528], ["Si", 0.9313, 0.0509, 0.8056], ["Si", 0.3904, 0.6146, 0.6914], ["Si", 0.9587, 0.3186, 0.795], ["O", 0.2897, 0.138, 0.9616], ["O", 0.0128, 0.0246, 0.9632], ["Si", 0.4303, 0.0582, 0.6445], ["O", 0.3751, 0.0601, 0.8524], ["O", 0.6475, 0.1177, 0.9204], ["Si", 0.2743, 0.1031, 0.73], ["O", 0.0968, 0.945, 0.9176], ["O", 0.9257, 0.3122, 0.7218], ["O", 0.1515, 0.0432, 0.7048], ["O", 0.3995, 0.8819, 0.7754], ["O", 0.3747, 0.277, 0.7265], ["O", 0.8927, 0.6149, 0.6909], ["O", 0.8571, 0.6748, 0.965], ["O", 0.3626, 0.4146, 0.7714], ["O", 0.71, 0.845, 0.6257], ["O", 0.6273, 0.7917, 0.9636], ["O", 0.392, 0.7669, 0.6958], ["O", 0.5405, 0.3246, 0.8355], ["Si", 0.6951, 0.7329, 0.8803], ["O", 0.1834, 0.9292, 0.8103], ["O", 0.1655, 0.7979, 0.7138], ["O", 0.8123, 0.1856, 0.6253], ["O", 0.4018, 0.5756, 0.9275], ["O", 0.3637, 0.1417, 0.6252], ["O", 0.9162, 0.0539, 0.7169], ["O", 0.6659, 0.6957, 0.9144], ["O", 0.872, 0.8096, 0.8781], ["O", 0.1204, 0.3196, 0.8671], ["Si", 0.0104, 0.2294, 0.7126], ["Si", 0.1588, 0.6675, 0.6335], ["O", 0.895, 0.8816, 0.6729], ["O", 0.8299, 0.3693, 0.6689], ["O", 0.5138, 0.0081, 0.967], ["Si", 0.2676, 0.8073, 0.6875], ["Si", 0.1977, 0.35, 0.66], ["O", 0.3642, 0.3272, 0.8751], ["Si", 0.2514, 0.5178, 0.9449], ["O", 0.1962, 0.0566, 0.7615], ["Si", 0.5438, 0.1843, 0.85], ["O", 0.3286, 0.9583, 0.6703], ["O", 0.1619, 0.3339, 0.6259], ["Si", 0.3233, 0.3879, 0.738], ["O", 0.6246, 0.2646, 0.8796], ["Si", 0.8725, 0.4064, 0.7406], ["O", 0.1445, 0.816, 0.9661], ["O", 0.9354, 0.8143, 0.7259], ["O", 0.6443, 0.8493, 0.8694], ["Si", 0.7404, 0.2462, 0.8983], ["O", 0.9755, 0.5823, 0.7415], ["O", 0.1636, 0.8126, 0.6205], ["Si", 0.3063, 0.4716, 0.7977], ["Si", 0.6564, 0.1478, 0.9541], ["Si", 0.6677, 0.9587, 0.8423], ["O", 0.5758, 0.8638, 0.8148], ["Si", 0.1929, 0.2342, 0.8825], ["O", 0.3438, 0.3394, 0.6652], ["Si", 0.4518, 0.0433, 0.7649], ["O", 0.5352, 0.5171, 0.9644], ["O", 0.2433, 0.5066, 0.6739], ["O", 0.0173, 0.4978, 0.8731], ["O", 0.8372, 0.0184, 0.8343], ["O", 0.8432, 0.3906, 0.9165], ["Si", 0.7635, 0.4485, 0.6888], ["Si", 0.4112, 0.799, 0.8041], ["Si", 0.7351, 0.2598, 0.6438], ["O", 0.1514, 0.6807, 0.6671], ["O", 0.732, 0.3819, 0.7216], ["Si", 0.9831, 0.3396, 0.861], ["O", 0.3792, 0.4517, 0.8263], ["O", 0.4768, 0.9745, 0.6215], ["O", 0.3924, 0.5427, 0.722], ["O", 0.1884, 0.3706, 0.9646], ["O", 0.1106, 0.1374, 0.8101], ["Si", 0.0456, 0.9105, 0.8837], ["O", 0.1329, 0.4025, 0.7939], ["O", 0.936, 0.9159, 0.7894], ["O", 0.6058, 0.5811, 0.862], ["O", 0.8496, 0.2142, 0.8796], ["O", 0.5187, 0.4981, 0.6244], ["O", 0.6234, 0.4412, 0.6738], ["O", 0.8475, 0.7037, 0.625], ["O", 0.0571, 0.2409, 0.6787], ["Si", 0.5073, 0.4747, 0.6588], ["O", 0.623, 0.0856, 0.8436], ["Si", 0.1155, 0.0073, 0.792], ["O", 0.5241, 0.6231, 0.673], ["Si", 0.0056, 0.5142, 0.9074], ["O", 0.5842, 0.1554, 0.6605], ["O", 0.3906, 0.0441, 0.733], ["Si", 0.1469, 0.0824, 0.94], ["O", 0.1753, 0.2139, 0.9176], ["O", 0.894, 0.1505, 0.7854], ["O", 0.1066, 0.0706, 0.8697], ["O", 0.0174, 0.5224, 0.6218], ["O", 0.8066, 0.1604, 0.9659], ["Si", 0.248, 0.9071, 0.8404], ["Si", 0.9718, 0.9479, 0.7042], ["O", 0.3606, 0.6403, 0.7932], ["Si", 0.5622, 0.6488, 0.9422], ["O", 0.3043, 0.6654, 0.6226], ["Si", 0.9913, 0.7012, 0.7183], ["O", 0.9964, 0.5308, 0.9667], ["O", 0.9954, 0.9906, 0.6233], ["O", 0.8732, 0.3713, 0.7742], ["O", 0.9266, 0.3295, 0.8286], ["O", 0.3002, 0.6527, 0.9671], ["O", 0.0153, 0.6629, 0.9187], ["O", 0.1262, 0.839, 0.8654], ["O", 0.133, 0.495, 0.9213], ["O", 0.6556, 0.2941, 0.9652], ["Si", 0.8586, 0.8523, 0.6388], ["O", 0.1498, 0.3004, 0.7334], ["Si", 0.4771, 0.4236, 0.8495], ["Si", 0.0019, 0.6759, 0.9529], ["O", 0.3133, 0.8046, 0.8305], ["O", 0.6868, 0.3438, 0.6213], ["O", 0.5468, 0.1742, 0.7834]]}, "definitions": "The barrier for holes is the channel's valence edge less the insulator's, and that for electrons is the insulator's conduction edge less the channel's. By our own rule, the glass's valence edge passes over one filled level for every 20 anions, which in oxides usually puts it 0.2 to 0.7 eV under the highest, and with nitrogen can put it further. Its conduction edge passes over up to as many empty levels that are spread over fewer than ten atoms.", "notes_on_the_results": {"known_limit": "Against 12 measured cases on GaN and SiC, ten of this method's conduction edges were within about 0.8 eV, as often high as low. MgO's was about 3 eV too low, and that of an oxide of Al and Ti 1.5 eV too high. So a change in the barrier for electrons between insulators was no better than predicting none. "}, "run_times": ["r²SCAN and HSE06 on the channel's crystal (8 atoms): 8 s on 16 vCPUs (Intel Xeon).", "melt, quench and vibrations of the glass with PET-MAD, 6 runs (117 atoms): 2,438 to 2,602 s each on 4 vCPUs (AMD EPYC).", "r²SCAN relaxation of the glass in the DFT code, 6 runs (117 atoms): 114 to 294 s each on 16 vCPUs (AMD EPYC, Intel Xeon).", "levels of the glass in the DFT code, once with HSE06 and twice with dielectric-dependent PBE0, 6 runs (117 atoms): 205 to 374 s each on 16 vCPUs (AMD EPYC, Intel Xeon).", "melt and quench of the insulator on the channel with PET-MAD, 10 runs (288 atoms): 740 to 2,058 s each on 16 vCPUs (AMD EPYC, Intel Xeon).", "r²SCAN relaxation of the stack in the DFT code, 10 runs (384 atoms): 130 to 495 s each on 16 vCPUs (AMD EPYC, Intel Xeon)."]}